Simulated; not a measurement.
{"formula": "SrMg3Rh", "space_group": "Pm-3m", "property": "optical response and colour of a metal", "method": {"name": "r²SCAN", "program": "dft", "known_error": "In our tests on 21 metals, its reflectance near 633 nm missed the measured one by 4 percentage points in the median, but by 19 to 28 in copper, TiN and AuAl₂, and in an earlier test by 38 in VN."}, "notes": ["The spectrum is that of independent particles, without local fields or spin–orbit coupling. The free electrons' damping isn't calculated, but taken as 0.1 eV. The transitions between bands are smeared by 0.1 eV, and their lifetimes, which would smooth peaks and dips, are left out.", "A reflectance is a flat surface's at normal incidence, and the colour is that of its mirror reflection in daylight. They and ε are means over polarisations. The film is free-standing and has that mean ε, and the sunlight is AM1.5G. The sphere is far smaller than the wavelength, and a value for a range is a mean over photon energy. The dip is the lowest clear local minimum from 390 to 750 nm, and its place is only rough.", "The lowest plasmon is taken as the first energy at which ε₁ rises through zero with an ε₂ under 2, or under 5 if that zero is sharp. The strongest peak of energy loss can lie far higher. Over 8 eV ε₁ often grazes zero, so the plasmon can be many eV wide, and another zero could have counted. Its energy hasn't been tested against measurement."], "values": {"unscreened_plasma_energy_of_free_electrons_eV": 4.64, "lowest_plasmon_eV": 9.34, "interband_onset_eV": null, "reflectance_percent": {"450 nm": 49, "550 nm": 46, "633 nm": 41, "650 nm": 40}, "permittivity_at_633_nm": {"ε1": 3.8, "ε2": 12}, "dip_in_reflectance": {"wavelength_nm": 500, "reflectance_percent": 38}, "interband_ε2": {"0.5 eV": 14, "0.75 eV": 7.9, "1 eV": 4.1, "1.25 eV": 3.9, "1.5 eV": 9.7, "2 eV": 12, "3 eV": 12, "5 eV": 3.3}, "colour_CIELAB": {"L*": 72, "a*": 2, "b*": -4, "C*": 5}, "sunlight_absorbed_by_an_opaque_piece_percent": 49, "daylight_through_a_10_nm_film_percent": 35, "absorption_of_a_small_sphere_in_water_um2_per_um3": {"400 to 700 nm": 19, "700 to 1350 nm": 13}, "mean_interband_ε2_from_800_to_2500_nm": 7.2}, "structure": {"cell": {"a": 5.049}, "sites": [["Sr", "1a", 0, 0, 0], ["Mg", "3c", 0, 0.5, 0.5], ["Rh", "1b", 0.5, 0.5, 0.5]], "relaxed_in": "r²SCAN", "starting_structure": "a calculated one from the Alexandria database"}, "ground_state": {"method": "r²SCAN", "program": "dft", "energy_above_hull_meV_per_atom": 33, "magnetic_order": "none"}, "notes_on_the_results": {"notes": ["The mean ε₁ first rises through zero at 1.29 eV, but with an ε₂ of 5.2 that is too damped to count as a plasmon. The lowest zero that is sharp, or has little loss, is the plasmon at 9.34 eV.", "Up to 8 eV, the mean ε₂ of the transitions between bands has local peaks of 14 at 2.1 eV and 14 at 2.8 eV. It is already over 1 at 0.3 eV, the lowest energy that is looked at, so no onset is given. A clear window, in which it stays under 1 just above the plasmon, is looked for only where the plasmon lies under 5 eV.", "Between 0.5 and 5 eV, a small sphere of it in water absorbs with its most prominent peak at 1.21 eV, where its cross-section for each volume is 26 μm² per μm³ and ε is −3.2 + 4.9i. By 5 eV that cross-section has risen further, to 110. The sphere's plasmon needs ε₁ near −3.5 and a small ε₂."]}, "run_times": {"this_property": ["r²SCAN single point with independent-particle optics (5 atoms, 500 k-points, 76 bands, k·p interpolation between the k-points): 19 s on 4 vCPUs (AMD EPYC)."]}}